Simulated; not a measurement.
{"formula": "Ca3Au4Sn", "space_group": "R-3m", "property": "relaxed structure and formation energy", "method": {"name": "r²SCAN", "program": "dft", "known_error": "On alloys and other crystals with few anions or none in our tests, it missed measured formation enthalpies by 0.05 eV per atom and volumes by 1.5% on average. Its competing phases and elements may have used any of our builds. Put on one zero, their energies agreed within 0.13 meV per atom in nine of ten, but about one magnetic run in fifty ended in another state."}, "notes": ["A learned potential took the relaxation's first steps, and DFT finished it. No distortion of lower symmetry was looked for, except any that an order of spins or orbitals brings, so the crystal may be unstable against one.", "The values with spin–orbit coupling rest on a further run, with no atom moved. All the others leave it out.", "The hull is built from a list of measured and predicted phases of these elements, in the same method. Most of those were relaxed by a learned potential and then loosely by DFT, which in a few left the potential's cell as it was.", "In our tests the cohesive energies of 22 transition metals missed by 0.4 eV per atom on average, and a compound carries its elements' errors in proportion.", "The states at the Fermi level are averaged over about 0.1 eV.", "A label such as Ca1 counts that element's sites, in the structure's order.", "The formation energy is relative to fcc Ca, fcc Au and grey Sn.", "Our list of phases has no other structure of this formula, so none was compared.", "r²SCAN puts grey tin, the reference for Sn, about 0.1 eV per atom too far below white tin, the metal (against the real difference in Mehl et al., arXiv:2010.07168). So a metal's formation energy can be about 0.1 eV too high for each Sn atom, as our fit to measured intermetallics also finds, with a wide scatter. That changes its energy above the hull only where elemental Sn is a competing phase."], "values": {"formation_energy_eV_per_atom": -0.724, "energy_above_hull_meV_per_atom": 85, "cohesive_energy_eV_per_atom": 3.62, "band_gap_eV": 0.0, "states_at_fermi_level_per_eV_per_atom": 0.43, "unenhanced_sommerfeld_coefficient_mJ_per_K2_per_mol_of_atoms": 1.02, "density_g_per_cm3": 9.44, "volume_Å3_per_atom": 22.58, "magnetic_order": "none", "formation_energy_with_spin_orbit_eV_per_atom": -0.715, "band_gap_with_spin_orbit_eV": 0.0, "states_at_fermi_level_with_spin_orbit_per_eV_per_atom": 0.43, "dimensions_of_bonding": 3, "is_polar": false, "nearest_neighbours_Å": {"Ca–Au": 3.01, "Au–Sn": 3.11}, "neighbours": {"Ca1": "8 Au (2 at 3.01 and 6 at 3.07 Å) [cube]", "Ca2": "8 Au at 3.01 to 3.19 Å and 3 Sn at 3.49 Å", "Au1": "5 Ca (4 at 3.01 and 1 at 3.05 Å), 3 Sn at 3.11 Å and 3 Au at 3.53 Å", "Au2": "7 Ca (3 at 3.07, 3 at 3.14 and 1 at 3.19 Å), 1 Sn at 3.13 Å and 6 Au (3 at 3.52 and 3 at 3.53 Å)", "Sn": "8 Au (6 at 3.11 and 2 at 3.13 Å) and 6 Ca at 3.49 Å"}, "shortest_distances_of_other_pairs_Å": {"Ca–Ca": 3.64}, "lowest_mixture_of_other_formulas": [{"formula": "Ca3Au5", "space_group": "P-62m", "share_of_atoms": 0.5, "formation_energy_eV_per_atom": -0.8, "structure_is_from": "Alexandria"}, {"formula": "CaAuSn", "space_group": "Pnma", "share_of_atoms": 0.281, "formation_energy_eV_per_atom": -0.802, "structure_is_from": "the Materials Project"}, {"formula": "Ca3Au3Sn", "space_group": "Pnma", "share_of_atoms": 0.219, "formation_energy_eV_per_atom": -0.839, "structure_is_by_analogy": true}], "energy_above_that_mixture_meV_per_atom": 85}, "structure": {"cell": {"a": 5.027, "c": 24.759}, "sites": [["Ca", "3a", 0, 0, 0], ["Ca", "6c", 0, 0, 0.2446], ["Au", "6c", 0, 0, 0.1214], ["Au", "6c", 0, 0, 0.3736], ["Sn", "3b", 0, 0, 0.5]], "relaxed_in": "r²SCAN", "before_relaxation": {"source": "a calculated one from the Alexandria database", "space_group": "R-3m", "cell": {"a": 5.078, "c": 24.913}, "sites": [["Ca", "3a", 0, 0, 0], ["Ca", "6c", 0, 0, 0.2447], ["Au", "6c", 0, 0, 0.1222], ["Au", "6c", 0, 0, 0.3724], ["Sn", "3b", 0, 0, 0.5]]}}, "notes_on_the_results": {"notes": ["No lower state came from starting with parallel spins."]}, "run_times": {"relaxation_and_ground_state": ["The learned potential PET-MAD, first guess at the structure, which DFT may not use (8 atoms): 16 s on 4 vCPUs (Intel Xeon).", "r²SCAN single point, 5 runs (8 atoms): from 5 s (50 k-points, spin-polarised) to 17 s (500 k-points) on 4 vCPUs (AMD EPYC), summing to 59 s.", "r²SCAN relaxation (8 atoms, 256 k-points, 6 steps): 11 s on 16 vCPUs (AMD EPYC).", "r²SCAN single point with band energies (8 atoms, 256 k-points, bands at 150 k-points): 9 s on 16 vCPUs (AMD EPYC).", "r²SCAN single point with density of states (8 atoms, 108 k-points, 864-point k-mesh for the density of states): 20 s on 4 vCPUs (AMD EPYC).", "r²SCAN+SOC single point with density of states (8 atoms, 108 k-points, 864-point k-mesh for the density of states): 21 s on 16 vCPUs (AMD EPYC).", "Together these used 17 vCPU-minutes."]}}